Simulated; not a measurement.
{"fragment": "CH3C(N)NH", "formula": "C2H4N2", "face": "Co(0001)", "about": "Part of a network of reactions for the thermal atomic layer deposition of Co on itself. The slab was cut from the crystal at rev-vdW-DF2's lattice (a = 2.478, c = 4.003 Å), and is 6.0 Å thick, with its lowest 50% of atoms held. It's a magnet in rev-vdW-DF2, with up to 1.7 μB on an atom, and the learned potentials that proposed its structures take no spin. In rev-vdW-DF2's tests of this slab with Cl, CO and an adatom, a finer k-mesh than the energies' moved an energy of adsorption by up to 0.02 eV (1.2%), a wider cell (where the site was the same) by 0.01 eV (0.7%), and more held layers by 0.02 eV (0.9%), where the percentages are of those energies' mean size. r²SCAN+rVV10 makes the clean slab a stronger magnet than rev-vdW-DF2 does (1.80 μB an atom against 1.67), and can stand apart on it: counted from CH₄ and H₂, it puts a C atom 0.67 eV higher, against at most 0.13 on the pure metals without spin.", "method": "Plane-wave PAW DFT. rev-vdW-DF2 made the structures and vibrations, from starts that learned potentials proposed, and r²SCAN+rVV10, optB88-vdW and RPBE are single points on those structures. optB88-vdW is close kin to rev-vdW-DF2, so their agreement shows little, and RPBE has no dispersion, so it binds large fragments too weakly. A star marks what is adsorbed. Each fragment is alone in its cell on a clean face, where a film that grows is crowded and rough. Energies are electronic, with no zero-point energy unless they say so. The slab is Co64, with its lowest 32 atoms held, in a cell of 0.85 nm² by 22.5 Å, with a dipole correction. Its k-mesh is 2×2 shifted for structures and 3×3 shifted for energies, which are extrapolated from a Gaussian smearing of 0.2 eV. Each energy had a search for lower electronic states. rev-vdW-DF2's also tested for a magnet, and the other methods have spin only where it found one. Free molecules and solids were relaxed in rev-vdW-DF2 too, in cells and meshes of their own, and each method has one cutoff for them and the slab. Atoms count as bonded within 1.22 times the sum of their covalent radii plus 0.1 Å, and hollows of different stacking aren't told apart. Wavenumbers are with the slab held still, so by the reduced mass the stretch of a bond to one of its atoms is too low, by up to about half where that atom is much the lighter.", "search": "The learned potential PET-MAD relaxed 112 starts, which were made by docking it at random sites. It then tried 64 changes to the lowest. Another learned potential relaxed 144 more starts. DFT relaxed 4 of the proposed structures.", "known_errors": ["Against 9 binding energies of H, O and small molecules on Ru, Rh and Ir, derived from measurements, the mean absolute error was 0.33 eV (29% of the mean size) in rev-vdW-DF2, 0.49 (43%) in r²SCAN+rVV10, 0.33 (29%) in optB88-vdW and 0.29 (25%) in RPBE. In rev-vdW-DF2, all of them were too strong. RPBE's error is mostly that of NH₃ and two alkanes, which it binds too weakly or not at all. In rev-vdW-DF2, 7 differences between them of over 0.2 eV (0.61 on average) were 25% off, and 100% had the right sign. So rev-vdW-DF2 missed our pass mark (0.2 eV and 25%, with differences under 50% off and 85% right in sign). Trends between faces are barely tested. No measured case had a halogen, a precursor or a large ligand, or was on Mo or a compound.", "A random 75 early fragments were searched again, about three times as hard and from another seed. In rev-vdW-DF2 that found a state over 0.1 eV lower (3% of a mean formation energy) in 6 of them, by at most 0.8 eV. The larger ones among them had had about 50 to 65 starts on PET-MAD, where later ones have 112."], "first_starts_that_became_something_else_on_PET-MAD": {"CH3CN* + NH*": 1}, "formation_energy_eV": {"reaction": "2 CH4(g) + 2 NH3(g) → CH3C(N)NH* + 5 H2(g)", "rev-vdW-DF2": 1.68, "r²SCAN+rVV10": 1.8, "optB88-vdW": 1.65, "RPBE": 3.24, "range": "1.59 eV, 76% of their mean size (0.15 eV without RPBE)", "signs": "agree"}, "in_rev-vdW-DF2": {"bonded": "C to 1 Co; N to 3 Co; N to 2 Co", "bonds_to_the_slab_Å": {"C5–Co(s)": [2.13], "N6–Co(s)": [1.88, 1.89, 2.06], "N7–Co(s)": [1.97, 2.25]}, "own_bonds_Å": {"C1–H2": 1.1, "C1–H3": 1.1, "C1–H4": 1.1, "C1–C5": 1.5, "C5–N6": 1.35, "C5–N7": 1.37, "N7–H8": 1.03}, "bader_charge_e": -0.9, "bader_charges_e": {"C1": 0.03, "H2": 0.03, "H3": 0.04, "H4": 0.02, "C5": 0.84, "N6": -1.14, "N7": -1.08, "H8": 0.36}, "work_function_eV": {"clean": 5.21, "with_it": 4.25}, "d_band_centre_of_the_bonded_atoms_when_clean_eV": -1.39, "moment_of_the_cell_μB": {"clean": 106.89, "with_it": 106.31}, "largest_move_of_a_slab_atom_Å": 0.13, "wavenumbers_cm-1": "98 126 137 169 250 289 343 500 530 635 724 882 979 1004 1167 1257 1350 1378 1423 1427 2941 3005 3044 3350", "poses_and_their_eV_above_it_on_the_structures_mesh": [["C to 1 Co; N to 3 Co; N to 2 Co", 0.0], ["C to 1 Co; N to 3 Co; N to 2 Co", 0.02], ["C to 1 Co; N to 3 Co; N to 2 Co", 0.06]], "structure_Å": "C1 0.00 0.00 3.30; H2 0.19 0.64 4.17; H3 0.85 -0.68 3.17; H4 -0.91 -0.59 3.49; C5 -0.15 0.86 2.08; N6 0.90 1.16 1.29; N7 -1.35 1.45 1.77; H8 -2.11 1.16 2.40; Co(s) -0.48 0.26 0.06; Co(s) 2.09 0.28 0.11; Co(s) 0.84 2.53 0.00; Co(s) -1.69 2.49 0.12"}, "run_times": ["a search for a fragment's poses with the learned potential PET-MAD (72 atoms): 723 s on 16 vCPUs (Intel Xeon).", "relaxations with a learned potential, and not DFT (72 atoms): 17 s on one shared H100.", "rev-vdW-DF2 relaxation of a slab, 5 runs (64 to 72 atoms): 82 to 520 s each on 16 vCPUs (AMD EPYC, Intel Xeon).", "rev-vdW-DF2 single point on a slab, with a search for lower electronic states, 3 runs (64 to 72 atoms): 138 to 336 s each on 16 vCPUs (Intel Xeon).", "r²SCAN+rVV10 single point on a slab, with a search for lower electronic states, 2 runs (64 to 72 atoms): 241 to 768 s each on 16 vCPUs (AMD EPYC, Intel Xeon).", "optB88-vdW single point on a slab, with a search for lower electronic states, 2 runs (64 to 72 atoms): 126 to 277 s each on 16 vCPUs (AMD EPYC, Intel Xeon).", "RPBE single point on a slab, with a search for lower electronic states, 2 runs (64 to 72 atoms): 124 to 162 s each on 16 vCPUs (AMD EPYC).", "rev-vdW-DF2 force constants of an adsorbate by finite differences in the DFT code, 2 runs (72 atoms): 509 to 734 s each on 16 vCPUs (AMD EPYC, Intel Xeon)."]}